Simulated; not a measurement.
{"formula": "TbAgSe2", "space_group": "I4_1md", "property": "Seebeck coefficient against doping and temperature", "of": {"carriers": "electrons"}, "method": {"name": "Boltzmann equation at a constant relaxation time, on HSE06's bands without spin–orbit coupling, as our own script fitted them to its levels and r²SCAN's", "program": "Our DFT code and BoltzTraP2 26.3.1", "known_error": "In our tests on 16 doped crystals with gaps under 1 eV in r²SCAN, it missed 66 measured coefficients by 20 μV/K in the median, and nine in ten by under 70. Those tests were with spin–orbit coupling."}, "notes": ["BoltzTraP2 interpolated the bands from 142 k-points that symmetry leaves distinct, and misses further points near the edges by about 4 meV.", "Each mass is that of one parabolic band with as many electrons and the same conductivity or Seebeck coefficient.", "The values without an axis are for grains of all orientations side by side.", "While one sign of carrier conducts, the coefficient depends on how the relaxation time changes with energy, and not on its length. The second set of values has scattering in proportion to the density of states, which in doped crystals missed measurements by more, nearly always falling short, and sometimes had the wrong sign.", "Doping only moves the Fermi level in the static crystal's bands, which is crude at 10²¹ per cm³. Phonon drag and polarons are left out, and whether the crystal can be so doped or so heated isn't calculated.", "The remaining notes are on the crystal's structure and ground state.", "Tb is calculated as trivalent, with its 4f electrons held in the core, so their moment and levels are left out. Its PAW file is pslibrary's, regenerated with an added f projector that was set by agreement with VASP.", "r²SCAN puts Cu's and Ag's filled d levels too high, so such a compound's gap is typically 0.6 to 1.1 eV too narrow, and can close."], "caution": "Some of these results are doubtful; see the notes after them.", "values": {"net_doping_per_cm3": [1e+18, 1e+19, 1e+20, 1e+21], "seebeck_coefficient_microvolt_per_K": {"300 K": [-297, -124, -42, -57], "600 K": [-395, -209, -107, -99], "900 K": [-496, -307, -182, -133]}, "seebeck_coefficient_with_scattering_by_density_of_states_microvolt_per_K": {"300 K": [-246, -85, 21, 18], "600 K": [-333, -148, -2, 65], "900 K": [-399, -207, -44, 60]}, "seebeck_coefficient_by_axis_microvolt_per_K": {"a": {"300 K": [-297, -124, -54, -57], "600 K": [-402, -218, -129, -102], "900 K": [-517, -330, -208, -140]}, "c": {"300 K": [-298, -124, -21, -59], "600 K": [-387, -198, -70, -91], "900 K": [-466, -275, -134, -108]}}, "conductivity_over_relaxation_time_1e18_per_ohm_m_s": {"300 K": [0.13, 1.2, 9.0, 35], "600 K": [0.12, 1.1, 7.7, 34], "900 K": [0.087, 0.84, 6.1, 32]}, "conductivity_over_relaxation_time_by_axis_1e18_per_ohm_m_s": {"a": {"300 K": [0.1, 0.99, 8.2, 41], "600 K": [0.095, 0.92, 7.2, 39], "900 K": [0.076, 0.73, 5.9, 37]}, "c": {"300 K": [0.18, 1.7, 10, 22], "600 K": [0.16, 1.5, 8.7, 23], "900 K": [0.11, 1.0, 6.6, 23]}}, "undoped_seebeck_coefficient_microvolt_per_K": {"900 K": -121}, "undoped_seebeck_coefficient_with_scattering_by_density_of_states_microvolt_per_K": {"900 K": -736}, "undoped_seebeck_coefficient_by_axis_microvolt_per_K": {"a": {"900 K": 135}, "c": {"900 K": -845}}, "undoped_conductivity_over_relaxation_time_1e18_per_ohm_m_s": {"900 K": 0.001}, "undoped_conductivity_over_relaxation_time_by_axis_1e18_per_ohm_m_s": {"a": {"900 K": 0.0011}, "c": {"900 K": 0.00078}}, "undoped_carriers_of_each_sign_per_cm3": {"900 K": 6900000000000000.0}, "fermi_level_above_the_conduction_band_bottom_eV": {"300 K": [-0.02, 0.07, 0.3, 0.47], "600 K": [-0.1, 0.03, 0.24, 0.46], "900 K": [-0.23, -0.05, 0.17, 0.43]}, "conductivity_mass_in_electron_masses": {"300 K": [0.22, 0.23, 0.31, 0.81], "600 K": [0.24, 0.25, 0.37, 0.84], "900 K": [0.32, 0.34, 0.46, 0.88]}, "seebeck_mass_in_electron_masses": {"300 K": [0.21, 0.22, 0.3, 1.9], "600 K": [0.23, 0.24, 0.42, 1.8], "900 K": [0.34, 0.36, 0.59, 1.7]}, "highest_power_factor_over_relaxation_time_1e10_W_per_m_K2_s": {"300 K": 11, "600 K": 33, "900 K": 57}, "doping_at_that_power_factor_per_cm3": {"300 K": 1e+21, "600 K": 1e+21, "900 K": 1e+21}, "seebeck_coefficient_at_that_power_factor_microvolt_per_K": {"300 K": -58, "600 K": -99, "900 K": -133}, "with_a_coefficient_of_at_least_100_microvolt_per_K": {"highest_power_factor_over_relaxation_time_1e10_W_per_m_K2_s": {"300 K": 1.9, "600 K": 33}, "doping_at_that_power_factor_per_cm3": {"300 K": 9e+18, "600 K": 1e+21}, "seebeck_coefficient_at_that_power_factor_microvolt_per_K": {"300 K": -132, "600 K": -100}}, "gap_of_these_bands_eV": 1.43}, "structure": {"cell": {"a": 5.677, "c": 12.34}, "sites": [["Ag", "4a", 0, 0, 0], ["Tb", "4a", 0, 0, 0.4642], ["Se", "4a", 0, 0, 0.2293], ["Se", "4a", 0, 0, 0.6956]], "relaxed_in": "r²SCAN", "starting_structure": "a calculated one from the Materials Project"}, "ground_state": {"method": "r²SCAN", "program": "our DFT code", "energy_above_hull_meV_per_atom": 39, "magnetic_order_without_4f_moments": "none"}, "repeats": [{"of": "Boltzmann transport at a constant relaxation time", "report": ["The f projector that our DFT code uses for Tb was set by agreement with VASP, so the two codes aren't wholly independent here. The interpolation, the sums and what is assumed of the scattering are the same for both codes.", "The bands then have a gap of 1.42 eV.", "At the same dopings, the Seebeck coefficients in μV/K are −297, −124, −46 and −60 at 300 K; −397, −212, −114 and −103 at 600 K; −506, −318, −191 and −136 at 900 K.", "Undoped, the coefficient is −100 at 900 K.", "The doped conductivities over the relaxation time, in 10¹⁸/(Ω m s), are 0.13, 1.2, 8.6 and 34 at 300 K; 0.11, 1.1, 7.3 and 33 at 600 K; 0.083, 0.79, 5.8 and 32 at 900 K."], "run_times": {"this_calculation": ["Our DFT code, HSE06 single point with band energies, 6 runs (8 atoms, 16 k-points): from 33 s to 77 s (both of those: bands at 6 k-points) on 16 vCPUs, summing to 5.6 min.", "BoltzTraP2, band interpolation and Boltzmann transport (8 atoms, 8 bands, 142 irreducible k-points): 9 s on 4 vCPUs (AMD EPYC).", "BoltzTraP2, band interpolation and search for valleys (8 atoms, 8 bands, 142 irreducible k-points): 8 s on 4 vCPUs (AMD EPYC)."]}}], "notes_on_the_results": {"notes": ["The bands are r²SCAN's, corrected by a fit to HSE06's own levels at 56 k-points. Near the edges the fit misses a point that is left out of it by about 1 meV, on average.", "The bands have a gap of 1.43 eV, against a gap of 0.99 eV in r²SCAN. The 4f electrons of Tb are held in the core. That leaves out their moments, which would scatter the carriers, and their levels, which may lie in the gap and trap them.", "Within 0.3 eV of their bottom, the conduction bands have minima at Γ (one valley).", "These bands leave out spin–orbit coupling, which our DFT code can't give with the PAW files that we made to hold 4f in the core. It would change the coefficient wherever it splits or moves a band's edge. In VASP's r²SCAN, the bands have a gap of 0.97 eV with it, and a gap of 0.98 eV without.", "The undoped values hang on the gap, and the coefficient above all on the assumption that electrons and holes have the same relaxation time. At 900 K they hold only for a perfect crystal, since a real one's defects can outnumber so few carriers. At 300 and 600 K the gap is too wide for the sums to give them.", "The highest power factor is sought among the dopings of 10¹⁷ to 10²¹ per cm³ that give the coefficient the carriers' own sign, and leave the Fermi level within 0.5 eV of the gap. At 600 and 900 K it is still rising at one of those limits. At 300 and 600 K its coefficient is under 100 μV/K in size, so the carriers' own conduction of heat would leave a poor thermoelectric.", "The remaining notes are on the crystal's structure and ground state.", "The crystal's relaxation moved far from the starting structure.", "The crystal lies 39 meV per atom above another structure of this formula, one built by analogy with a form of TbAgTe₂, in space group P-42_1m."]}, "run_times": {"this_property": ["Our DFT code, r²SCAN single point with band energies, 5 runs (8 atoms, 75 k-points): from 17 s (bands at 8 k-points) to 51 s (bands at 93 k-points) on 4 vCPUs (Intel Xeon), summing to 2.6 min.", "Our DFT code, HSE06 single point with band energies, 2 runs (8 atoms, 32 k-points, light settings): 3.6 min (bands at 20 k-points) and 3.9 min (bands at 28 k-points) on 16 vCPUs (Intel Xeon).", "BoltzTraP2, band interpolation and Boltzmann transport (8 atoms, 8 bands, 142 irreducible k-points): 8 s on 4 vCPUs (AMD EPYC).", "BoltzTraP2, band interpolation and search for valleys (8 atoms, 8 bands, 142 irreducible k-points): 6 s on 4 vCPUs (AMD EPYC)."]}}